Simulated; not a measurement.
{"formula": "Mn4Co8Ga3As", "space_group": "R-3m", "property": "relaxed structure and formation energy", "method": {"name": "r²SCAN", "program": "dft", "known_error": "On magnetic metals in our tests, it missed measured formation enthalpies by 0.08 eV per atom and volumes by 2% on average. Its competing phases and elements may have used any of our builds. Put on one zero, their energies agreed within 0.13 meV per atom in nine of ten, but about one magnetic run in fifty ended in another state."}, "notes": ["A learned potential took the relaxation's first steps, and DFT finished it. No distortion of lower symmetry was looked for, except any that an order of spins or orbitals brings, so the crystal may be unstable against one.", "The hull is built from a list of measured and predicted phases of these elements, in the same method. Most of those were relaxed by a learned potential and then loosely by DFT, which in a few left the potential's cell as it was.", "In our tests the cohesive energies of 22 transition metals missed by 0.4 eV per atom on average, and a compound carries its elements' errors in proportion.", "The states at the Fermi level are averaged over about 0.1 eV.", "A label such as Mn1 counts that element's sites, in the structure's order.", "Our list of phases has no other structure of this formula, so none was compared.", "r²SCAN puts the magnetic metals Cr, Fe and Co too low in energy beside many of their compounds, so one that has been made can seem unstable, most of all where that element is among its competing phases. In our tests, the formation energies of CoSb, Co₂P, Zr₂Co, HfCo₂, FeGe, FeSi and Cr₃Si lay about 0.1 to 0.2 eV per atom above measured ones, but those of Pt's alloys with Cr or Fe (CrPt₃, FePt, FePt₃ and Fe₃Pt) lay about as far below.", "r²SCAN can give a metal moments that are too large, or that the real one lacks, and can choose the wrong order."], "caution": "Some of these results are doubtful; see the notes after them.", "structure": {"cell": {"a": 4.02, "c": 39.371}, "sites": [["Mn", "6c", 0, 0, 0.1236], ["Mn", "6c", 0, 0, 0.3752], ["Co", "6c", 0, 0, 0.0623], ["Co", "6c", 0, 0, 0.1865], ["Co", "6c", 0, 0, 0.3126], ["Co", "6c", 0, 0, 0.4386], ["Ga", "3a", 0, 0, 0], ["Ga", "6c", 0, 0, 0.2502], ["As", "3b", 0, 0, 0.5]], "relaxed_in": "r²SCAN", "before_relaxation": {"source": "a guess, made by putting other elements into another crystal's structure, and relaxing or resizing it with learned potentials", "space_group": "R-3m", "cell": {"a": 4.021, "c": 39.378}, "sites": [["Mn", "6c", 0, 0, 0.1238], ["Mn", "6c", 0, 0, 0.3751], ["Co", "6c", 0, 0, 0.0624], ["Co", "6c", 0, 0, 0.1865], ["Co", "6c", 0, 0, 0.3125], ["Co", "6c", 0, 0, 0.4386], ["Ga", "3a", 0, 0, 0], ["Ga", "6c", 0, 0, 0.2501], ["As", "3b", 0, 0, 0.5]]}}, "values": {"formation_energy_eV_per_atom": -0.236, "energy_above_hull_meV_per_atom": 0, "cohesive_energy_eV_per_atom": 4.12, "band_gap_eV": 0.0, "states_at_fermi_level_per_eV_per_atom": 0.48, "unenhanced_sommerfeld_coefficient_mJ_per_K2_per_mol_of_atoms": 1.12, "density_g_per_cm3": 8.82, "volume_Å3_per_atom": 11.48, "magnetic_order": "ferromagnetic", "kind_of_order_is_decided_in_this_method": false, "net_moment_μB_per_formula_unit": 18.77, "dimensions_of_bonding": 3, "is_polar": false, "nearest_neighbours_Å": {"Mn–Co": 2.41, "Co–As": 2.42, "Co–Ga": 2.45}, "neighbours": {"Mn1": "8 Co at 2.41 to 2.49 Å, 3 Ga at 2.82 Å and 3 As at 2.87 Å", "Mn2": "8 Co (7 at 2.46 and 1 at 2.50 Å) and 6 Ga (3 at 2.83 and 3 at 2.85 Å)", "Co1 and Co3": "4 Mn at 2.41 to 2.46 Å, 4 Ga at 2.45 to 2.46 Å and 6 Co at 2.84 to 2.87 Å", "Co2": "3 As at 2.45 Å, 4 Mn (1 at 2.48 and 3 at 2.49 Å), 1 Ga at 2.51 Å and 6 Co (3 at 2.80 and 3 at 2.84 Å)", "Co4": "1 As at 2.42 Å, 4 Mn (3 at 2.43 and 1 at 2.50 Å), 3 Ga at 2.48 Å and 6 Co (3 at 2.84 and 3 at 2.87 Å)", "Ga1 and Ga2": "8 Co at 2.45 to 2.51 Å and 6 Mn at 2.82 to 2.85 Å", "As": "8 Co (2 at 2.42 and 6 at 2.45 Å) and 6 Mn at 2.87 Å"}, "shortest_distances_of_other_pairs_Å": {"Mn–Mn": 3.97}, "lowest_mixture_of_other_formulas": [{"formula": "Mn4Co11Ga5", "space_group": "R-3m", "share_of_atoms": 0.577, "formation_energy_eV_per_atom": -0.213, "structure_is_by_analogy": true}, {"formula": "Mn2Co4GaAs", "space_group": "P4/mmm", "share_of_atoms": 0.346, "formation_energy_eV_per_atom": -0.247, "structure_is_from": "our own calculations"}, {"formula": "Mn3As2", "space_group": "Ibam", "share_of_atoms": 0.048, "formation_energy_eV_per_atom": -0.43, "structure_is_from": "our own calculations"}, {"formula": "Mn2Co", "space_group": "I4/mmm", "share_of_atoms": 0.029, "formation_energy_eV_per_atom": -0.227, "structure_is_from": "our own calculations"}], "energy_above_that_mixture_meV_per_atom": 0}, "notes_on_the_results": {"notes": ["Through its 3 As, Mn1 shares a face with 1 Co, edges with 3 Mn and 3 Co, and corners with 9 Mn (Mn–As–Mn 89 to 180°) and 15 Co. Through its 3 As, Co2 shares a face with 1 Mn, edges with 3 Mn and 3 Co, and corners with 9 Mn and 15 Co (Co–As–Co 71 to 180°). Through its 1 As, Co4 shares corners with 6 Mn and 7 Co (Co–As–Co 71 to 180°). That count leaves out Ga.", "The formation energy is relative to antiferromagnetic δ-Mn (lower in r²SCAN than its usual form), ferromagnetic fcc Co (lower in r²SCAN than its usual form), α-Ga and black As (not its usual form).", "The relaxed crystal is itself among the listed phases, one built by analogy with a form of Mn₄Co₈Ga₃Ge.", "The magnetic order is undecided, since the lowest states are too close to rank with confidence."]}, "run_times": {"relaxation_and_ground_state": ["The learned potential PET-OMat, first guess at the structure, which DFT may not use (16 atoms): 6 s on 4 vCPUs (AMD EPYC).", "r²SCAN single point, 25 runs (16 atoms, spin-polarised): from 20 s (64 k-points) to 61 s (196 k-points, light settings) on 4 vCPUs (Intel Xeon), summing to 16 min.", "r²SCAN single point, 28 runs (spin-polarised): from 11 s (32 atoms, 100 k-points, light settings) to 2.3 min (64 atoms, 100 k-points, light settings) on 16 vCPUs, summing to 18 min.", "r²SCAN relaxation, 4 runs (spin-polarised): from 26 s (16 atoms, 256 k-points, 6 steps) to 2.5 min (64 atoms, 60 k-points, 6 steps) on 16 vCPUs (Intel Xeon), summing to 4.5 min.", "r²SCAN single point, with its SCF unconverged, 2 runs (16 atoms, 196 k-points, spin-polarised, light settings): 4.1 to 5.2 min each on 4 vCPUs (Intel Xeon).", "r²SCAN single point, 2 runs (16 atoms, 196 k-points, spin-polarised, light settings): 1.9 to 2.0 min each on 16 vCPUs (Intel Xeon).", "r²SCAN single point with band energies (16 atoms, 1,352 k-points, bands at 111 k-points, spin-polarised): 39 s on 16 vCPUs (AMD EPYC).", "Together these used 8.8 vCPU-hours."]}}